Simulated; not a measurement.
{"formula": "ScHf3Zr3", "space_group": "P6_3/m", "property": "relaxed structure and formation energy", "method": {"name": "r²SCAN", "program": "dft", "known_error": "On alloys and other crystals with few anions or none in our tests, it missed measured formation enthalpies by 0.05 eV per atom and volumes by 1.5% on average. Its competing phases and elements may have used any of our builds. Put on one zero, their energies agreed within 0.13 meV per atom in nine of ten, but about one magnetic run in fifty ended in another state."}, "notes": ["A learned potential took the relaxation's first steps, and DFT finished it. No distortion of lower symmetry was looked for, except any that an order of spins or orbitals brings, so the crystal may be unstable against one.", "The values with spin–orbit coupling rest on a further run, with no atom moved. All the others leave it out.", "The hull is built from a list of measured and predicted phases of these elements, in the same method. Most of those were relaxed by a learned potential and then loosely by DFT, which in a few left the potential's cell as it was.", "In our tests the cohesive energies of 22 transition metals missed by 0.4 eV per atom on average, and a compound carries its elements' errors in proportion.", "The states at the Fermi level are averaged over about 0.1 eV.", "The formation energy is relative to hcp Sc (ferromagnetic in r²SCAN, unlike the real metal; the moments lower that metal by about 40 meV per Sc atom), hcp Hf and ω-Zr (lower in r²SCAN than its usual form).", "Our list of phases has no other structure of this formula, so none was compared."], "structure": {"cell": {"a": 8.566, "c": 5.076}, "sites": [["Sc", "2c", "1/3", "2/3", 0.25], ["Hf", "6h", 0.046, 0.2337, 0.25], ["Zr", "6h", 0.4699, 0.3774, 0.25]], "relaxed_in": "r²SCAN", "before_relaxation": {"source": "a calculated one from the Alexandria database", "space_group": "P6_3/m", "cell": {"a": 8.539, "c": 5.094}, "sites": [["Sc", "2c", "1/3", "2/3", 0.25], ["Hf", "6h", 0.0458, 0.234, 0.25], ["Zr", "6h", 0.4706, 0.3781, 0.25]]}}, "values": {"formation_energy_eV_per_atom": -0.009, "energy_above_hull_meV_per_atom": 12, "cohesive_energy_eV_per_atom": 5.75, "band_gap_eV": 0.0, "states_at_fermi_level_per_eV_per_atom": 0.62, "unenhanced_sommerfeld_coefficient_mJ_per_K2_per_mol_of_atoms": 1.47, "density_g_per_cm3": 8.79, "volume_Å3_per_atom": 23.04, "magnetic_order": "none", "formation_energy_with_spin_orbit_eV_per_atom": -0.011, "band_gap_with_spin_orbit_eV": 0.0, "states_at_fermi_level_with_spin_orbit_per_eV_per_atom": 0.63, "dimensions_of_bonding": 3, "is_polar": false, "nearest_neighbours_Å": {"Hf–Hf": 3.13, "Hf–Zr": 3.14, "Sc–Zr": 3.17}, "neighbours": {"Sc": "9 Zr (6 at 3.17 and 3 at 3.23 Å) and 3 Hf at 3.27 Å [anticuboctahedron]", "Hf": "6 Hf (4 at 3.13 and 2 at 3.18 Å), 5 Zr (2 at 3.14, 2 at 3.20 and 1 at 3.30 Å) and 1 Sc at 3.27 Å [anticuboctahedron]", "Zr": "5 Hf (2 at 3.14, 2 at 3.20 and 1 at 3.30 Å), 4 Zr (2 at 3.17 and 2 at 3.29 Å) and 3 Sc (2 at 3.17 and 1 at 3.23 Å) [anticuboctahedron]"}, "lowest_mixture_of_other_formulas": [{"formula": "HfZr2", "space_group": "P6/mmm", "share_of_atoms": 0.643, "formation_energy_eV_per_atom": -0.03, "structure_is_from": "OQMD"}, {"formula": "ScHf5", "space_group": "P-62m", "share_of_atoms": 0.257, "formation_energy_eV_per_atom": -0.006, "structure_is_from": "the Materials Project"}, {"formula": "Sc", "share_of_atoms": 0.1}], "energy_above_that_mixture_meV_per_atom": 12}, "notes_on_the_results": {"notes": ["No lower state came from starting with parallel or opposed spins."]}, "run_times": {"relaxation_and_ground_state": ["The learned potential PET-MAD, first guess at the structure, which DFT may not use (14 atoms): 20 s on 4 vCPUs (AMD EPYC).", "r²SCAN single point, 7 runs (14 atoms): from 22 s (112 k-points, light settings) to 66 s (112 k-points, spin-polarised, light settings) on 4 vCPUs (Intel Xeon), summing to 4.3 min.", "r²SCAN single point, 5 runs: from 9 s (14 atoms, 360 k-points) to 46 s (28 atoms, 4×4×4 k-mesh, spin-polarised, light settings) on 16 vCPUs, summing to 2.1 min.", "r²SCAN relaxation (14 atoms, 200 k-points, 5 steps): 11 s on 16 vCPUs (AMD EPYC).", "r²SCAN single point with band energies (14 atoms, 200 k-points, bands at 108 k-points): 54 s on 16 vCPUs (Intel Xeon).", "r²SCAN single point with density of states (14 atoms, 96 k-points, 768-point k-mesh for the density of states): 17 s on 16 vCPUs (Intel Xeon).", "r²SCAN+SOC single point with density of states (14 atoms, 96 k-points, 768-point k-mesh for the density of states): 73 s on 16 vCPUs (Intel Xeon).", "Together these used 93 vCPU-minutes."]}}